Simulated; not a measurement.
{"formula": "Mn5O9F", "space_group": "P1", "property": "lattice thermal conductivity", "of": {"temperature_K": 300}, "method": {"name": "the phonons' Boltzmann equation with three-phonon, four-phonon and isotope scattering but none by spins, and wave-like tunnelling between branches, on forces from r²SCAN+U+rVV10", "program": "The DFT code, phono3py 4.13 and FourPhonon 1.3, with our own scripts for the force constants", "known_error": "In our test of r²SCAN+rVV10 near 300 K on 14 crystals of layers or chains, and none of molecules, it was typically a factor of 1.4 from the measured value, and mostly too high. None of those was a metal or a magnet, or held hydrogen."}, "notes": ["The conductivity is a mean over directions, for the perfect lattice as it is at 0 K, whether or not that survives to this temperature.", "The force constants were fitted to the forces in 296 randomly displaced supercells, with Born charges found by perturbation theory with PBEsol+U, on the crystal as relaxed in that, with a U of 3.9 eV on Mn.", "Across weak bonds the value is the least sure: in three layered crystals, other random supercells moved it by 11 to 24%, and the ratio of the best direction to the worst by up to 37%.", "The forces are those of the ferromagnetic state that was calculated, at 0 K. Heat that the spins carry is left out, and so is their scattering of phonons. That scattering would lower the lattice's part, above all where the spins are disordered. In our test at 300 K, MnF₂, MnO and MnTe, and NiO and Fe₂O₃ with a U, came out at 0.7 to 1.4 times their measured conductivities, but Cr₂O₃ at 3.4 times.", "The strongest bonds set the cubic forces' share, which says little of a loosely held atom.", "The carriers' medians are weighted by the heat that each mode carries, and that of the free path needn't be the product of the other two. These medians follow whichever modes still carry the heat, so more scattering can raise them.", "The carriers' speed along a direction is only its part that way, and the figures that name no direction are of the mean.", "Branches are counted from the lowest at each wavevector.", "The phonons' mesh has 567 wavevectors, and a listed mode's share of the heat is that of all its equivalent wavevectors together. The modes nearest Γ also stand for the longer waves that the mesh misses, so their shares, and those of the lowest frequencies, depend on the mesh.", "Tunnelling between branches is in the conductivity, and is left out of the shares of the heat and of the medians.", "The grains' walls are taken to scatter every phonon. The values by axis within one grain include tunnelling.", "The crystal is taken as perfectly ordered, and any mixing of its elements on one kind of site, as in a solid solution, would usually lower the conductivity, and greatly if their masses differ widely.", "An element's sites are numbered in the order in which the structure lists them.", "The heat capacity and the diffusivity too are the vibrations' alone.", "Wavevectors q are in the reciprocal axes of the conventional cell.", "The remaining notes are on the crystal's structure and ground state.", "In our tests on oxides, the gap in r²SCAN with a U missed measured ones by 0.5 eV on average, and was about as often too wide as too narrow.", "r²SCAN+U+rVV10 can choose the wrong magnetic order, or give one to a crystal that really has none."], "caution": "The crystal's structure or ground state is in some doubt; see the notes after the results.", "structure": {"cell": {"a": 4.676, "b": 5.007, "c": 7.682, "alpha": 71.97, "beta": 70.06, "gamma": 79.68}, "sites": [["Mn", "1a", 0, 0, 0], ["Mn", "1a", 0.0001, 0.415, 0.2083], ["Mn", "1a", 0.978, 0.7953, 0.4211], ["Mn", "1a", 0.9912, 0.1969, 0.6113], ["Mn", "1a", 0.9964, 0.5902, 0.8116], ["O", "1a", 0.2009, 0.8408, 0.5757], ["O", "1a", 0.2033, 0.4463, 0.3755], ["O", "1a", 0.2137, 0.243, 0.767], ["O", "1a", 0.216, 0.655, 0.9678], ["O", "1a", 0.7642, 0.5153, 0.6809], ["O", "1a", 0.7825, 0.942, 0.8567], ["O", "1a", 0.7891, 0.1598, 0.4416], ["O", "1a", 0.7928, 0.3446, 0.0533], ["O", "1a", 0.7916, 0.7558, 0.2417], ["F", "1a", 0.2488, 0.0773, 0.1399]], "relaxed_in": "r²SCAN+U+rVV10 (U = 1.7 eV on Mn)", "starting_structure": "a calculated one from the Materials Project"}, "values": {"conductivity_W_per_m_K": 36, "conductivity_by_axis_W_per_m_K": {"a": 9.4, "b": 55, "c": 54}, "principal_conductivities_W_per_m_K": [3.0, 47, 59], "isotopically_pure_conductivity_W_per_m_K": 36, "conductivity_in_100_nm_grains_W_per_m_K": 20, "conductivity_by_axis_within_one_100_nm_grain_W_per_m_K": {"a": 5.1, "b": 31, "c": 29}, "frequency_below_which_heat_is_carried_in_100_nm_grains_cm-1": {"50%": 133, "90%": 266}, "percent_of_heat_by_the_lowest_three_branches_in_100_nm_grains": 47, "lattice_thermal_diffusivity_mm2_per_s": 13, "isochoric_heat_capacity_MJ_per_m3_K": 2.74, "heat_carriers": {"median_free_path_nm": 71, "median_speed_km_per_s": 4.9, "median_lifetime_ps": 15, "percent_of_heat_capacity_that_carries_half_the_heat": 2.2}, "heat_carriers_along_the_best_direction": {"median_speed_km_per_s": 4.1, "median_lifetime_ps": 13, "percent_of_heat_capacity_that_carries_half_the_heat": 1.5}, "heat_carriers_along_the_worst_direction": {"median_speed_km_per_s": 1.6, "median_lifetime_ps": 32, "percent_of_heat_capacity_that_carries_half_the_heat": 0.24}, "frequency_below_which_heat_is_carried_cm-1": {"50%": 95, "90%": 233}, "percent_of_heat_by_frequency_cm-1": {"0 to 50": 17, "50 to 100": 36, "100 to 150": 19, "150 to 200": 12, "200 to 250": 8, "250 to 300": 4, "over 300": 4}, "percent_of_heat_by_branch": {"1": 13, "2": 23, "3": 27, "4": 11, "5": 3, "6": 3, "7 to 45": 20}, "modes_that_carry_the_most_heat": [{"branch": 3, "at": "q = (1/9, 0, 1/9)", "equivalent_wavevectors": 2, "frequency_cm-1": 45, "speed_km_per_s": 7.8, "lifetime_ps": 78, "percent_of_heat": 2.5}, {"branch": 3, "at": "q = (0, 0, 1/7)", "equivalent_wavevectors": 2, "frequency_cm-1": 55, "speed_km_per_s": 8.2, "lifetime_ps": 58, "percent_of_heat": 1.6}, {"branch": 3, "at": "q = (1/9, 1/9, 1/9)", "equivalent_wavevectors": 2, "frequency_cm-1": 71, "speed_km_per_s": 8.6, "lifetime_ps": 40, "percent_of_heat": 1.5}, {"branch": 3, "at": "q = (0, 1/9, 0)", "equivalent_wavevectors": 2, "frequency_cm-1": 66, "speed_km_per_s": 8.4, "lifetime_ps": 42, "percent_of_heat": 1.4}, {"branch": 3, "at": "q = (0, 1/9, 1/7)", "equivalent_wavevectors": 2, "frequency_cm-1": 75, "speed_km_per_s": 8.7, "lifetime_ps": 39, "percent_of_heat": 1.4}, {"branch": 2, "at": "q = (1/9, 0, −2/63)", "equivalent_wavevectors": 2, "frequency_cm-1": 18, "speed_km_per_s": 5.0, "lifetime_ps": 96, "percent_of_heat": 1.2}, {"branch": 2, "at": "q = (1/9, 0, 1/9)", "equivalent_wavevectors": 2, "frequency_cm-1": 29, "speed_km_per_s": 5.4, "lifetime_ps": 79, "percent_of_heat": 1.2}, {"branch": 2, "at": "q = (0, 1/9, 0)", "equivalent_wavevectors": 2, "frequency_cm-1": 43, "speed_km_per_s": 5.5, "lifetime_ps": 65, "percent_of_heat": 0.9}], "heat_capacity_weighted_anharmonic_linewidth_percent_of_frequency": 0.58, "cubic_forces_at_classical_thermal_displacements_percent_of_harmonic": 13, "four_phonon_percent_of_heat_carrying_phonons_scattering": 4, "tunnelling_percent_of_conductivity": 1}, "ground_state": {"method": "r²SCAN+U+rVV10", "program": "dft", "energy_above_hull_meV_per_atom": 124, "magnetic_order": "ferromagnetic", "kind_of_order_is_decided_in_this_method": false}, "notes_on_the_results": {"notes": ["The direction of the lowest principal value lies along the normal to b and c.", "The conductivity would be 4% higher without four-phonon scattering, and 5% lower in the relaxation-time approximation.", "Our own correction for the longest sound waves, which phono3py's mesh samples poorly, gives 9% of the conductivity.", "By the fitted force constants, the lowest optical mode at Γ is 123 cm⁻¹, with 76% of its kinetic energy on Mn (55% on Mn3 and 13% on Mn1) and 22% on O; and the lowest mode of the waves that double the cell, at q = (1/2, 0, 0), is 38 cm⁻¹, with 64% of its kinetic energy on Mn (13% on Mn4 and 13% on Mn1) and 32% on O. Under 40 cm⁻¹ the fit can be off by tens of cm⁻¹, and can hide a weak instability. A mode can be low because its atoms are heavy, so these shares needn't show which atom is held most loosely.", "A separate calculation of its harmonic spectrum, by frozen waves, found no imaginary mode at its own wavevectors.", "The remaining notes are on the crystal's structure and ground state.", "The magnetic order is undecided, since the lowest states are too close to rank with confidence.", "The gap depends on the order: in r²SCAN+U+rVV10 and on the same k-points, another state, with opposed spins and no net moment, has a gap that is 0.28 eV wider."]}, "run_times": {"this_property": ["Drawing of randomly displaced supercells: 4 s on 4 vCPUs (AMD EPYC).", "r²SCAN+U+rVV10 single point, 300 runs (spin-polarised): from 10 s (45 atoms, 12 k-points) to 2.2 min (60 atoms, 16 k-points) on 16 vCPUs, summing to 2.0 h.", "PBEsol+U single point, 4 runs (15 atoms, spin-polarised): from 7 s (40 k-points, light settings) to 13 s (72 k-points) on 4 vCPUs (AMD EPYC), summing to 40 s.", "PBEsol+U single point (15 atoms, 320 k-points, spin-polarised): 19 s on 16 vCPUs (AMD EPYC).", "PBEsol+U search for the lowest filling of the orbitals, 2 runs (15 atoms, 18 k-points, spin-polarised, light settings): 7 to 10 s each on 4 vCPUs (AMD EPYC).", "PBEsol+U relaxation, 3 runs (15 atoms, spin-polarised): from 19 s (216 k-points, 2 steps) to 29 s (120 k-points, 12 steps) on 16 vCPUs, summing to 72 s.", "PBEsol+U single point with band energies, 3 runs (15 atoms, 216 k-points, spin-polarised): from 13 s (bands at 37 k-points) to 29 s (bands at 343 k-points) on 16 vCPUs (AMD EPYC), summing to 57 s.", "PBEsol+U DFPT permittivity and Born charges with their ground state (15 atoms, 216 k-points, further k-points of its own for the field's response, spin-polarised): 72 s on 16 vCPUs (AMD EPYC).", "phono3py and FourPhonon, phonon Boltzmann transport with three-phonon scattering and randomly sampled four-phonon processes, after a fit of force constants to given forces (15 atoms, 567 three-phonon q-points): 23 min on 32 vCPUs (AMD EPYC).", "Together these used 45 vCPU-hours."]}}